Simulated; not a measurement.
{"formula": "CsYP2O7", "space_group": "P2_1/c", "property": "surface energy and band edges", "of": {"face": "(1 1 0)", "termination": "O, with CsO at 0.27 Å and Cs at 0.93 Å beneath it as cut"}, "method": {"name": "r²SCAN on a slab, with HSE06 for the band edges that are marked so", "program": "dft", "known_error": "In our tests on ten faces, ionisation energies were on average 0.4 eV off in HSE06 and 0.8 in r²SCAN, and up to 1.1 and 1.7 too low (MgO), and seven faces' affinities 0.3 and 0.4 eV off on average, and up to 0.9 and 1.2; the surface energy is untested."}, "notes": ["The band edges are the crystal's own, and leave out the face's states in the gap.", "The cut isn't flat, but goes round some atoms.", "The cut breaks 11.9 Cs–O (3.09 to 3.63 Å) and 3.4 Y–O (2.24 to 2.26 Å) bonds per nm², for the two new faces together.", "The slab is bare and stoichiometric. A learned potential (PET-OMat) chose its cut and starting positions, from which r²SCAN relaxed it, with its middle held. A reconstruction may have been missed.", "The remaining notes are on the crystal's structure and ground state.", "The gap in r²SCAN is typically 20 to 30% too narrow, by our tests."], "caution": "Some of these results are doubtful; see the notes after them.", "values": {"surface_energy_J_per_m2": 0.51, "ionisation_energy_eV": 6.62, "electron_affinity_eV": 0.72, "ionisation_energy_hse06_eV": 7.47, "electron_affinity_hse06_eV": 0.53, "gap_at_face_eV": 4.97, "filled_surface_states_above_valence_top_eV": 0.69, "empty_surface_states_below_conduction_bottom_eV": 0.24, "tensile_surface_stress_averaged_over_directions_N_per_m": 0.4, "outer_atoms_move_out_from_slab_middle_A": {"O": 0.05}}, "structure": {"cell": {"a": 7.927, "b": 10.96, "c": 8.811, "beta": 104.36}, "sites": [["Cs", "4e", 0.1976, 0.1877, 0.0544], ["Y", "4e", 0.2364, 0.5989, 0.2532], ["P", "4e", 0.1305, 0.5977, 0.8214], ["P", "4e", 0.4264, 0.6309, 0.6833], ["O", "4e", 0.0042, 0.5042, 0.728], ["O", "4e", 0.084, 0.7262, 0.7587], ["O", "4e", 0.149, 0.5881, 0.9953], ["O", "4e", 0.319, 0.5633, 0.7938], ["O", "4e", 0.3275, 0.6057, 0.5159], ["O", "4e", 0.395, 0.0716, 0.7722], ["O", "4e", 0.4386, 0.7347, 0.2265]], "relaxed_in": "r²SCAN", "starting_structure": "a calculated one from the Materials Project", "slab": {"atoms": 132, "thickness_A": 18.9, "surface_cell": {"a": 8.81, "b": 13.53, "gamma": 81.6}}}, "ground_state": {"method": "r²SCAN", "program": "dft", "energy_above_hull_meV_per_atom": 0, "magnetic_order": "none"}, "notes_on_the_results": {"notes": ["The lowest of the face's empty states lies only 0.96 eV under the vacuum level, and so may reach well outside the face."]}, "run_times": {"this_property": ["The learned potential PET-OMat, first guess at the structure, which DFT may not use (44 atoms): 13 s on 4 vCPUs (Intel Xeon).", "The learned potential PET-OMat, screening and relaxations of candidate slabs, 4 runs: from 3.4 min (at most 128 atoms, 1 face) to 20 min (at most 200 atoms, 8 faces) on 16 vCPUs (AMD EPYC), summing to 40 min.", "r²SCAN relaxation in a fixed cell, 8 runs (cell with vacuum): from 43 s (44 atoms, 6 k-points, 8 steps) to 6.8 min (132 atoms, 6 k-points, 10 steps) on 16 vCPUs, summing to 14 min.", "r²SCAN single point, 14 runs: from 8 s (44 atoms, 18 k-points) to 2.0 min (132 atoms, 6 k-points, cell with vacuum) on 16 vCPUs, summing to 8.1 min.", "r²SCAN single point (44 atoms, 4 k-points, cell with vacuum): 35 s on 4 vCPUs (Intel Xeon).", "r²SCAN single point with band energies, 4 runs (cell with vacuum): from 1.8 min (88 atoms, 9 k-points, bands at 20 k-points) to 5.1 min (132 atoms, 6 k-points, bands at 17 k-points) on 16 vCPUs (Intel Xeon), summing to 13 min.", "r²SCAN single point with band energies, 2 runs (44 atoms, bands at 1 k-point): 28 s (8 k-points) and 30 s (12 k-points) on 4 vCPUs (Intel Xeon).", "HSE06 single point (44 atoms, 8 k-points): 37 s on 32 vCPUs (Intel Xeon).", "HSE06 single point, 4 runs (cell with vacuum): from 27 s (44 atoms, 4 k-points) to 3.5 min (88 atoms, 4 k-points) on 16 vCPUs, summing to 7.2 min.", "Together these used 22 vCPU-hours.", "These runs were for 4 cuts of its faces together."]}}